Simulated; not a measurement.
{"formula": "Sc4AuC2As", "space_group": "P-6m2", "property": "magnetic ground state among collinear orders", "method": {"name": "r²SCAN", "program": "dft", "known_error": "On metals with no moment on V to Ni or in an f shell in our tests, it told rightly whether a magnet has a net moment or is an antiferromagnet in 4 of 7, gave moments to 7 of 18 that have no magnetic order, and made weak magnets' moments several times too large. Its competing phases and elements may have used any of our builds. Put on one zero, their energies agreed within 0.13 meV per atom in nine of ten, but about one magnetic run in fifty ended in another state."}, "notes": ["The moments are spins alone, and a site's is that within a sphere whose radius is about 0.4 of its atom's shortest bond.", "A label such as Sc2 counts that element's sites, in the structure's order.", "The values with spin–orbit coupling rest on a further run, with no atom moved and the spins started along c. All the others leave it out.", "The polarisation is averaged over about 0.1 eV.", "This is the lowest state found from five collinear starts."], "caution": "Some of these results are doubtful; see the notes after them.", "structure": {"cell": {"a": 3.432, "c": 12.994}, "sites": [["Sc", "2g", 0, 0, 0.352], ["Sc", "2h", "1/3", "2/3", 0.1653], ["Au", "1a", 0, 0, 0], ["C", "2i", "2/3", "1/3", 0.252], ["As", "1d", "1/3", "2/3", 0.5]], "relaxed_in": "r²SCAN", "starting_structure": "a calculated one from the Open Quantum Materials Database"}, "values": {"magnetic_order": "ferromagnetic", "kind_of_order_is_decided_in_this_method": false, "net_moment_μB_per_formula_unit": 0.28, "magnetisation_T": 0.025, "site_moments_μB": {"Sc2": 0.04}, "spin_polarisation_at_fermi_level_percent": 51, "with_spin_orbit": {"net_spin_moment_μB_per_formula_unit": 0.12}, "without_it_on_the_same_k_points": {"net_spin_moment_μB_per_formula_unit": 0.31}}, "ground_state": {"method": "r²SCAN", "program": "dft", "energy_above_hull_meV_per_atom": 83}, "notes_on_the_results": {"notes": ["Its moments are too faint for the states to be ranked, so the kind of order isn't decided.", "DFT often gives a metal weak moments that the real one lacks, so this one's may not be real."]}}